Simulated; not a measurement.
{"formula": "RbLuMnSe3", "space_group": "Cmcm", "property": "magnetic ordering temperature, exchange couplings and magnons", "method": {"name": "r²SCAN linear response, with a classical Monte Carlo", "program": "The DFT code and UppASD 6.0.2", "known_error": "On insulators it came within a fifth of the measured ordering temperature for 10 of 16 in our first test, but within a quarter for only 3 of 11 in a second, where it gave 0.5 to 5 times the measured one."}, "notes": ["The spins are turned slightly, with all the electrons free to relax, and the energy is mapped on E = −Σ J e·e over pairs of unit vectors, so a positive J favours parallel spins.", "The response is on a k-mesh of 45 points, with 252 empty bands and a smearing of 0.05 eV.", "The Curie–Weiss temperature is much rougher than an ordering temperature, and can have the wrong sign where couplings compete.", "A coupling's neighbours are the number of such pairs that an atom of its first site has, on average.", "With the same couplings, quantum spins S would have mean-field and Curie–Weiss temperatures (S + 1)/S times as large as these classical ones.", "For Cr, Mn, Fe and Ni, r²SCAN's couplings are about 1.1 to 1.7 times too strong (judging by Alaei et al., arXiv:2504.15764). Classical spins order too low, which partly hides that in the temperature.", "The remaining notes are on the crystal's structure and ground state.", "Without a U, the gap in r²SCAN+rVV10 of a compound with moments on an open d shell can be several times too narrow.", "r²SCAN+rVV10 can choose the wrong magnetic order, or give one to a crystal that really has none."], "caution": "Some of these results are doubtful; see the notes after them.", "values": {"neel_temperature_K": 119, "mean_field_temperature_K": 265, "curie_weiss_temperature_K": -340, "model_keeps_the_order": true, "magnon_bandwidth_meV": 32, "fastest_magnon_speed_km_per_s": 20, "mean_spins_with_what_they_induce_μB": {"Mn": 4.89}, "chief_couplings": [{"pair": "Mn–Mn", "distance_Å": 4.09, "neighbours": 2, "spins": "opposed", "J_meV": -22.5}, {"pair": "Mn–Mn", "distance_Å": 5.52, "neighbours": 2, "spins": "parallel", "J_meV": -5.0}, {"pair": "Mn–Mn", "distance_Å": 6.87, "neighbours": 4, "spins": "opposed", "J_meV": -8.2}, {"pair": "Mn–Mn", "distance_Å": 8.56, "neighbours": 4, "spins": "half opposed", "J_meV": -0.22}]}, "structure": {"cell": {"a": 4.088, "b": 15.054, "c": 10.779}, "sites": [["Rb", "4c", 0, 0.2576, 0.25], ["Lu", "4a", 0, 0, 0], ["Mn", "4c", 0, 0.5396, 0.25], ["Se", "4c", 0, 0.9407, 0.25], ["Se", "8f", 0, 0.3765, 0.553]], "relaxed_in": "r²SCAN+rVV10", "starting_structure": "a calculated one, made by putting other elements into a structure from the Materials Project or the Crystallography Open Database and relaxing it with the learned potential PET-OMat"}, "ground_state": {"method": "r²SCAN+rVV10", "program": "dft", "energy_above_hull_meV_per_atom": 0, "magnetic_order": "antiferromagnetic"}, "notes_on_the_results": {"notes": ["In this calculation it is an insulator.", "All of one atom's couplings add up to: Mn +68.4 meV. In such a sum each counts as positive where it favours this order. The model fades them out between 7 and 14 Å, and each sum is of the faded ones, though the chief couplings are given whole. In the model, parallel spins lie 78 meV per spin above this order, with the structure held.", "In the model this order is stable against every small turn, so no spiral, canting or other order lies lower.", "In one direction its order has next to no stiffness, since its layers or chains are hardly coupled or since couplings cancel, and a lone layer or chain of such spins never quite orders. So the Monte Carlo's figure is only an estimate: the temperature at which the order spreads across the finite sample that was simulated, or across one of its layers. Whether and where the real crystal orders would depend on its anisotropy and on quantum fluctuations, which are left out.", "The magnons are from linear spin-wave theory without anisotropy. The long waves' speed in the slowest direction couldn't be settled."]}, "run_times": {"this_property": ["r²SCAN single point (24 atoms, 24 k-points, spin-polarised, light settings): 19 s on 16 vCPUs (Intel Xeon).", "r²SCAN single point with exchange couplings (24 atoms, 45 k-points, spin-polarised): 14 min on 16 vCPUs (Intel Xeon).", "UppASD, classical Heisenberg Monte Carlo temperature scan with the model's ground state and spin waves (4 spins and 140 couplings per cell, supercells of some thousands of spins): 54 s on 16 vCPUs (AMD EPYC).", "Together these used 3.9 vCPU-hours."]}}